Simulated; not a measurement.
{"formula": "Na4Mn3ZrSe8", "space_group": "R-3m", "property": "magnetocrystalline anisotropy and orbital moments", "method": {"name": "r²SCAN with spin–orbit coupling, in the projected form, by second variation, summed by tetrahedra, without the spins' canting", "program": "dft", "known_error": "On 20 ferromagnetic metals in our tests, given their measured structures and orders, it had the measured easy direction for 16 and the anisotropy constant within a factor of two for 10, but another order can reverse its sign. r²SCAN has no unique form for spins that can tilt. On 60 random magnets with small cells, in the DFT code but with smearing, older PAW data and coarser k-meshes, the spin–orbit part in its multicollinear form, which we trust less, differed from the projected form's by a median of 21%, and had the other sign for 6."}, "notes": ["The anisotropy is for 0 K, and includes the dipolar energy. We haven't tested the orbital moments against measurements.", "An element's sites are numbered as they come in the structure.", "The remaining notes are on the crystal's structure and ground state.", "Without a U, r²SCAN can turn an insulating sulfide or selenide with moments into a metal, as r²SCAN did GaV₄S₈ in our tests, though most such metals had no gap in HSE06 either.", "r²SCAN can give a metal moments that are too large, or that the real one lacks, and can choose the wrong order."], "values": {"anisotropy_constant_MJ_per_m3": -0.4, "anisotropy_energy_meV_per_magnetic_atom": -0.3, "easy_plane_at_right_angles_to": "c", "direction_is_clear_of_the_k_point_error": true, "field_that_turns_it_out_of_the_plane_T": 2.4, "spin_magnetisation_T": 0.43, "orbital_moments_μB": {"spins along c": {"Mn": 0.019, "Zr": 0.005, "Se1": 0.017, "Se2": 0.009}, "spins along a": {"Mn": 0.018, "Zr": -0.004, "Se1": 0.016, "Se2": 0.008}}}, "structure": {"cell": {"a": 7.715, "c": 20.673}, "sites": [["Na", "3a", 0, 0, 0], ["Na", "9e", 0.5, 0, 0], ["Mn", "9d", 0.5, 0, 0.5], ["Zr", "3b", 0, 0, 0.5], ["Se", "6c", 0, 0, 0.2341], ["Se", "18h", 0.1658, 0.8342, 0.0942]], "relaxed_in": "r²SCAN", "starting_structure": "a calculated one from the Alexandria database"}, "ground_state": {"method": "r²SCAN", "program": "dft", "energy_above_hull_meV_per_atom": 17, "magnetic_order": "ferromagnetic"}, "notes_on_the_results": {"notes": ["Spin–orbit coupling is added to the collinear state by second variation. In r²SCAN the spin moments within atomic spheres are Mn 4.16, Zr 0.07, Se1 −0.08, Se2 −0.03 μB.", "The spins lie in the plane at right angles to c. Along c they cost 0.298 meV per magnetic atom more, so K = −0.40 MJ/m³, to within about 0.02 from the k-points and how they are summed.", "In meV per magnetic atom, the energy along a less that along c is made of −0.219 from spin–orbit coupling in second variation with smearing, −0.029 from removing the smearing and −0.050 from the dipolar fields between the atoms (without a sample's shape). Half the change in each element's spin–orbit energy is Na +0.000, Mn +0.011, Zr −0.010, Se −0.211. That splits what two elements cause together equally between them, and would add up to the first part if second order were exact.", "Orbital moments are means over a site's atoms, projected on orthogonalised (Löwdin) atomic orbitals, in second variation, and positive where parallel to the atom's spin.", "As a magnet it has no easy axis, and so no magnetic hardness.", "The dipolar part is summed over the spin density of the run without spin–orbit coupling. It leaves out each atom's field on itself, taking an atom to be all the points that lie nearest to it. With touching spheres as the atoms, it would be −0.049 meV per magnetic atom, in place of −0.050.", "In its projected form, r²SCAN sees the spin density only along the direction that is being tested, so a tilt of the spins away from that direction has no exchange field. Symmetry lets the spins cant when they lie along some of these directions. The projected form leaves out the energy of that canting, which can exceed the whole anisotropy, and reverse its sign.", "The finest k-mesh has 1,000 points. The directions' energies are summed on it by tetrahedra, which have no smearing but converge more slowly with the k-mesh. The density, the spin and orbital moments and the elements' shares have a Gaussian smearing of 0.1 eV. The PAW data and the cutoff, of 528 eV, are the defaults of the DFT code.", "The remaining notes are on the crystal's structure and ground state.", "The ground state's Fermi level lies about 0.5 eV below a gap of about 0.6 eV, with 2 holes between them for every 16 atoms."]}, "run_times": {"this_property": ["r²SCAN single point (16 atoms, 5×5×5 k-mesh, spin-polarised): 29 s on 4 vCPUs (Intel Xeon).", "NumPy and SciPy, dipolar sum over the spin density: 13 s on 4 vCPUs (Intel Xeon).", "r²SCAN single point with force-theorem magnetic anisotropy, continued from the converged state (16 atoms, 5×5×5 k-mesh, 10×10×10 k-mesh for the non-self-consistent bands, spin-polarised): 4.5 min on 4 vCPUs (Intel Xeon).", "Together these used 21 vCPU-minutes."]}}